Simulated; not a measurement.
{"formula": "LiCeSi2", "space_group": "Pnma", "property": "electric field gradients and quadrupole couplings", "method": {"name": "r²SCAN", "program": "dft", "known_error": "In our tests on 74 crystals, none a known magnet or with a U, 83 quadrupole couplings lay typically 10% from the measured ones, but small ones can be far off, and in four salts with nearly degenerate d orbitals Fe's Mössbauer splittings were mostly 1.6 to 3 times too large."}, "notes": ["The gradients are for atoms at rest. Vzz is the tensor's principal value of largest size. A coupling is the size of eQVzz/h, for the isotope's tabulated quadrupole moment Q (Stone, IAEA, INDC(NDS)-0833, 2021). A site's number counts its element's sites in the structure's order.", "Spin–orbit coupling is left out, which can move the gradients at and beside Ce. In our tests it moved some heavy elements' by next to nothing, and Bi's in Bi₂Se₃ by over half.", "The gradients are those of the magnetic state, whose order, uneven filling of the orbitals or slight distortion can give a site a gradient or an asymmetry that the structure's symmetry forbids. Where it makes a site's atoms differ, the largest is given. An NQR line leaves out the hyperfine field of that order, which would split it.", "The remaining notes are on the crystal's structure and ground state.", "r²SCAN leaves the 4f electron of trivalent Ce at the Fermi level, which can make an insulator a metal. A partly filled 4f shell has several states in r²SCAN, and a calculation can end in one that is up to 0.1 eV per atom above the lowest.", "r²SCAN can give a metal moments that are too large, or that the real one lacks, and can choose the wrong order."], "caution": "Some of these results are doubtful; see the notes after them.", "values": {"sites": {"Li": {"Vzz_1e21_V_per_m2": -0.05, "asymmetry": 0.48, "Vzz_axis": "towards a neighbouring Si", "isotope": "7Li", "quadrupole_coupling_size_MHz": 0.045, "highest_NQR_line_MHz": 0.023}, "Ce": {"Vzz_1e21_V_per_m2": null}, "Si1": {"Vzz_1e21_V_per_m2": -2.7, "asymmetry": 0.54}, "Si2": {"Vzz_1e21_V_per_m2": -2.48, "asymmetry": 0.66}}}, "structure": {"cell": {"a": 7.781, "b": 3.877, "c": 10.629}, "sites": [["Li", "4c", 0.0045, 0.25, 0.109], ["Ce", "4c", 0.3632, 0.25, 0.8653], ["Si", "4c", 0.2707, 0.25, 0.5734], ["Si", "4c", 0.3336, 0.25, 0.1792]], "relaxed_in": "r²SCAN", "starting_structure": "a calculated one from the Materials Project"}, "ground_state": {"method": "r²SCAN", "program": "dft", "energy_above_hull_meV_per_atom": 0, "magnetic_order": "antiferromagnetic"}, "notes_on_the_results": {"notes": ["In 10²¹ V/m², Vzz comes out as +8.69 (asymmetry 0.63) at Ce. That isn't given as a value, since the f shell may be partly filled, and this calculation can't be relied on for which of its orbitals are filled.", "At Si1 and Si2, a coarser mesh of k-points may change the gradient by up to a quarter, or by 0.04 × 10²¹ V/m² where it is small."]}, "run_times": {"this_property": ["r²SCAN single point with electric field gradients, 2 runs (32 atoms, spin-polarised): 8.1 min (96 k-points) and 9.6 min (150 k-points) on 16 vCPUs (AMD EPYC)."]}}